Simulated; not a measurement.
{"fragment": "CH3NHCH", "formula": "C2H5N", "face": "CoAl(110)", "about": "Part of a network of reactions for the thermal atomic layer deposition of CoAl on itself. The slab was cut from the crystal at rev-vdW-DF2's lattice (a = 2.839 Å), and is 6.2 Å thick, with its lowest 50% of atoms held and Al and Co outermost. It's the face that NiAl and RhAl have lowest in rev-vdW-DF2, and its surface energy is 5% above that of CoAl's own lowest, (210), at the middle of the film's range of chemical potentials. In rev-vdW-DF2's tests of this slab with Cl, CO and an adatom, a finer k-mesh than the energies' moved an energy of adsorption by up to 0.02 eV (0.8%), a wider cell (where the site was the same) by 0.006 eV (0.3%), and more held layers by 0.04 eV (1.9%), where the percentages are of those energies' mean size. The clean slab has no moment in rev-vdW-DF2, but r²SCAN+rVV10 has a magnetic state that is 41 meV an atom lower, which isn't used.", "method": "Plane-wave PAW DFT. rev-vdW-DF2 made the structures and vibrations, from starts that learned potentials proposed, and r²SCAN+rVV10, optB88-vdW and RPBE are single points on those structures. optB88-vdW is close kin to rev-vdW-DF2, so their agreement shows little, and RPBE has no dispersion, so it binds large fragments too weakly. A star marks what is adsorbed. Each fragment is alone in its cell on a clean face, where a film that grows is crowded and rough. Energies are electronic, with no zero-point energy unless they say so. The slab is Al32Co32, with its lowest 32 atoms held, in a cell of 0.91 nm² by 25 Å, with a dipole correction. Its k-mesh is 2×2 shifted for structures and 3×3 shifted for energies, which are extrapolated from a Gaussian smearing of 0.2 eV. Each energy had a search for lower electronic states. rev-vdW-DF2's also tested for a magnet, and the other methods have spin only where it found one. Free molecules and solids were relaxed in rev-vdW-DF2 too, in cells and meshes of their own, and each method has one cutoff for them and the slab. Atoms count as bonded within 1.22 times the sum of their covalent radii plus 0.1 Å, and hollows of different stacking aren't told apart. Wavenumbers are with the slab held still, so by the reduced mass the stretch of a bond to one of its atoms is too low, by up to about half where that atom is much the lighter.", "search": "The learned potential PET-MAD relaxed 112 starts, which were made by docking it at random sites. It then tried 64 changes to the lowest. Another learned potential relaxed 144 more starts. DFT relaxed 5 of the proposed structures.", "known_errors": ["Against 9 binding energies of H, O and small molecules on Ru, Rh and Ir, derived from measurements, the mean absolute error was 0.33 eV (29% of the mean size) in rev-vdW-DF2, 0.49 (43%) in r²SCAN+rVV10, 0.33 (29%) in optB88-vdW and 0.29 (25%) in RPBE. In rev-vdW-DF2, all of them were too strong. RPBE's error is mostly that of NH₃ and two alkanes, which it binds too weakly or not at all. In rev-vdW-DF2, 7 differences between them of over 0.2 eV (0.61 on average) were 25% off, and 100% had the right sign. So rev-vdW-DF2 missed our pass mark (0.2 eV and 25%, with differences under 50% off and 85% right in sign). Trends between faces are barely tested. No measured case had a halogen, a precursor or a large ligand, or was on Mo or a compound.", "A random 75 early fragments were searched again, about three times as hard and from another seed. In rev-vdW-DF2 that found a state over 0.1 eV lower (3% of a mean formation energy) in 6 of them, by at most 0.8 eV. The larger ones among them had had about 50 to 65 starts on PET-MAD, where later ones have 112."], "first_starts_that_became_something_else_on_PET-MAD": {"CH3NHC* + H*": 27}, "formation_energy_eV": {"reaction": "2 CH4(g) + NH3(g) → CH3NHCH* + 3 H2(g)", "rev-vdW-DF2": 1.55, "r²SCAN+rVV10": 1.63, "optB88-vdW": 1.62, "RPBE": 2.69, "range": "1.14 eV, 61% of their mean size (0.08 eV without RPBE)", "signs": "agree"}, "in_rev-vdW-DF2": {"bonded": "C to 1 Al and 2 Co; N to 1 Co", "bonds_to_the_slab_Å": {"C1–Co(s)": [1.9, 2.07], "C1–Al(s)": [2.25], "N3–Co(s)": [2.02]}, "own_bonds_Å": {"C1–H2": 1.12, "C1–N3": 1.43, "N3–H4": 1.03, "N3–C5": 1.48, "C5–H6": 1.1, "C5–H7": 1.1, "C5–H8": 1.1}, "bader_charge_e": -0.53, "bader_charges_e": {"C1": -0.27, "H2": 0.0, "N3": -1.02, "H4": 0.36, "C5": 0.3, "H6": 0.03, "H7": 0.04, "H8": 0.02}, "work_function_eV": {"clean": 5.0, "with_it": 4.03}, "d_band_centre_of_the_bonded_atoms_when_clean_eV": -0.72, "largest_move_of_a_slab_atom_Å": 0.24, "wavenumbers_cm-1": "100 131 192 242 273 345 404 595 745 809 946 1073 1101 1122 1280 1387 1402 1430 1443 2783 2938 3018 3046 3262", "poses_and_their_eV_above_it_on_the_structures_mesh": [["C to 1 Al and 2 Co; N to 1 Co", 0.0], ["C to 1 Al and 2 Co; N to 1 Al", 0.03], ["C to 1 Co", 0.07], ["C to 1 Al and 2 Co; N to 1 Co", 0.18]], "structure_Å": "C1 0.00 0.00 1.37; H2 0.68 -0.63 2.00; N3 -0.01 1.31 1.95; H4 -0.95 1.69 2.12; C5 0.88 1.63 3.07; H6 1.89 1.24 2.85; H7 0.94 2.72 3.18; H8 0.51 1.17 4.00; Al(s) 1.48 -0.82 -0.10; Co(s) -1.06 -0.64 -0.07; Co(s) 0.54 1.47 0.02"}, "doubts": ["Some of these results are doubtful; see the notes after them."], "notes_on_the_results": {"doubts": ["In DFT 1 of its 5 starts didn't stay whole, and the lowest of those became CH3NHC* + H*, so this minimum may be a high and short-lived one, whose energy is no guide to how strongly the face binds it."]}, "run_times": ["a search for a fragment's poses with the learned potential PET-MAD (72 atoms): 512 s on 16 vCPUs (AMD EPYC).", "relaxations with a learned potential, and not DFT (72 atoms): 16 s on one shared H100.", "rev-vdW-DF2 relaxation of a slab, 6 runs (64 to 72 atoms): 17 to 259 s each on 16 vCPUs (AMD EPYC).", "rev-vdW-DF2 single point on a slab, with a search for lower electronic states, 4 runs (64 to 72 atoms): 11 to 546 s each on 16 vCPUs (AMD EPYC).", "r²SCAN+rVV10 single point on a slab, with a search for lower electronic states, 2 runs (64 to 72 atoms): 66 to 130 s each on 16 vCPUs (AMD EPYC).", "optB88-vdW single point on a slab, with a search for lower electronic states, 2 runs (64 to 72 atoms): 23 to 46 s each on 16 vCPUs (AMD EPYC).", "RPBE single point on a slab, with a search for lower electronic states, 2 runs (64 to 72 atoms): 18 to 27 s each on 16 vCPUs (AMD EPYC).", "rev-vdW-DF2 force constants of an adsorbate by finite differences in the DFT code, 2 runs (72 atoms): 326 to 408 s each on 16 vCPUs (AMD EPYC)."]}